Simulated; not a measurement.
{"formula": "Ba8Mg2Au", "space_group": "C2/m", "property": "electric field gradients and quadrupole couplings", "method": {"name": "r²SCAN", "program": "dft", "known_error": "These runs use the DFT code's usual PAW data, as the ground state did."}, "notes": ["The gradients are for atoms at rest. Vzz is the tensor's principal value of largest size. A coupling is the size of eQVzz/h, for the isotope's tabulated quadrupole moment Q (Stone, IAEA, INDC(NDS)-0833, 2021). A site's number counts its element's sites in the structure's order.", "Spin–orbit coupling is left out, which can move the gradients at and beside Au. In our tests it moved some heavy elements' by next to nothing, and Bi's in Bi₂Se₃ by over half.", "The gradients are those of the magnetic state, whose order, uneven filling of the orbitals or slight distortion can give a site a gradient or an asymmetry that the structure's symmetry forbids. Where it makes a site's atoms differ, the largest is given. An NQR line leaves out the hyperfine field of that order, which would split it.", "The remaining notes are on the crystal's structure and ground state.", "r²SCAN can give a metal moments that are too large, or that the real one lacks, and can choose the wrong order."], "caution": "Some of these results are doubtful; see the notes after them.", "structure": {"cell": {"a": 21.944, "b": 6.192, "c": 8.197, "beta": 107.08}, "sites": [["Ba", "4i", 0.0911, 0, 0.4115], ["Ba", "4i", 0.1454, 0, 0.9501], ["Ba", "4i", 0.2889, 0, 0.709], ["Ba", "4i", 0.4782, 0, 0.2052], ["Mg", "4i", 0.3166, 0, 0.2781], ["Au", "2a", 0, 0, 0]], "relaxed_in": "r²SCAN", "starting_structure": "a calculated one from the Alexandria database"}, "values": {"sites": {"Ba1": {"Vzz_1e21_V_per_m2": -5.29, "asymmetry": 0.13, "isotope": "137Ba", "quadrupole_coupling_size_MHz": 30.2, "highest_NQR_line_MHz": 15.1}, "Ba2": {"Vzz_1e21_V_per_m2": -6.98, "asymmetry": 0.3, "isotope": "137Ba", "quadrupole_coupling_size_MHz": 39.8, "highest_NQR_line_MHz": 20.2}, "Ba3": {"Vzz_1e21_V_per_m2": -2.85, "asymmetry": 0.45, "isotope": "137Ba", "quadrupole_coupling_size_MHz": 16.3, "highest_NQR_line_MHz": 8.41}, "Ba4": {"Vzz_1e21_V_per_m2": 3.1, "asymmetry": 0.6, "isotope": "137Ba", "quadrupole_coupling_size_MHz": 17.7, "highest_NQR_line_MHz": 9.35}, "Mg": {"Vzz_1e21_V_per_m2": 0.24, "asymmetry": 0.79, "isotope": "25Mg", "quadrupole_coupling_size_MHz": 1.13, "highest_NQR_line_MHz": 0.31}, "Au": {"Vzz_1e21_V_per_m2": -12.8, "asymmetry": 0.42, "Vzz_axis": "along b", "isotope": "197Au", "quadrupole_coupling_size_MHz": 170, "highest_NQR_line_MHz": 87.4}}}, "ground_state": {"method": "r²SCAN", "program": "dft", "energy_above_hull_meV_per_atom": null, "magnetic_order": "ferromagnetic", "kind_of_order_is_decided_in_this_method": false}, "notes_on_the_results": {"notes": ["The gradient at Au is less sure than the known error says. Those of linear gold(I) were 11 to 38% too small, and those of square-planar gold(III) up to 1.9 mm/s off, most of all where the measured one is near zero.", "At Ba1, Ba2, Ba3, Ba4 and Mg, a coarser mesh of k-points may change the gradient by up to a quarter, or by 0.04 × 10²¹ V/m² where it is small.", "The remaining notes are on the crystal's structure and ground state.", "We don't give the energy above the hull, which is in doubt."]}, "run_times": {"this_property": ["r²SCAN single point with electric field gradients (11 atoms, 405 k-points, spin-polarised): 5.0 min on 16 vCPUs (Intel Xeon).", "r²SCAN single point with electric field gradients on a coarser k-mesh as a check (11 atoms, 200 k-points, spin-polarised): 1.7 min on 16 vCPUs (Intel Xeon).", "Together these used 1.8 vCPU-hours."]}}